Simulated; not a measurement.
{"formula": "AgHg(SO4)2", "space_group": "C2/m", "property": "effective masses", "method": {"name": "r²SCAN without spin–orbit coupling or phonons, as the bare bands' conductivity masses, averaged over each edge's carriers at 300 K", "program": "The DFT code and BoltzTraP2 26.3.1"}, "notes": ["A carrier's mass is the harmonic mean over directions.", "The distance to the next band is the least at one k-point, among the states within 0.1 eV of the edge.", "The masses are averaged over magnetic domains.", "The moments are held in their order, which a real crystal may have lost at 300 K. Another order, even of nearly the same energy, can halve or double a heavy mass.", "The remaining notes are on the crystal's structure and ground state.", "r²SCAN can choose the wrong magnetic order, or give one to a crystal that really has none."], "caution": "Some of these results are doubtful; see the notes after them.", "values": {"electron_mass_mₑ": 6.3, "electron_masses_by_direction_mₑ": {"along b": 2.6, "at 19° from [101]": 17, "at 11° from [10−1]": 33}, "electron_density_of_states_mass_mₑ": 12, "effective_density_of_conduction_states_at_300_K_per_cm3": 1.1e+21, "distance_to_the_next_conduction_band_of_its_spin_eV": 1.85, "hole_mass_mₑ": 2.4, "hole_masses_by_direction_mₑ": {"normal to the bc plane": 1.3, "along c": 3.8, "along b": 4.6}, "hole_density_of_states_mass_mₑ": 2.7, "effective_density_of_valence_states_at_300_K_per_cm3": 1.1e+20, "distance_to_the_next_valence_band_of_its_spin_eV": 0.07}, "structure": {"cell": {"a": 8.442, "b": 5.263, "c": 7.259, "beta": 95.98}, "sites": [["Ag", "2a", 0, 0, 0], ["Hg", "2c", 0, 0, 0.5], ["S", "4i", 0.3695, 0, 0.7572], ["O", "4i", 0.275, 0, 0.5752], ["O", "4i", 0.2815, 0, 0.9166], ["O", "8j", 0.0228, 0.2683, 0.237]], "relaxed_in": "r²SCAN", "starting_structure": "a calculated one, made by putting other elements into a structure from the Materials Project or the Crystallography Open Database and relaxing it with the learned potential PET-OMat"}, "ground_state": {"method": "r²SCAN", "program": "dft", "energy_above_hull_meV_per_atom": 21, "magnetic_order": "antiferromagnetic"}, "notes_on_the_results": {"notes": ["The gap of these bands, 0.54 eV, is well under HSE06's, 1.68, so their edges may be other states than the real ones, or have other shapes.", "The magnetic cell is twice as large as the crystal's primitive cell. That folds the bands, so the next band can be the same one, brought from another wavevector.", "The remaining notes are on the crystal's structure and ground state.", "Without a U, the gap in r²SCAN of a compound with moments on an open d shell can be several times too narrow."], "on_the_method": {"known_error": "We have no test on magnets or on bands as narrow as its electrons', whose masses depend strongly on the functional, and whose real carriers often hop as small polarons."}}, "run_times": {"this_property": ["r²SCAN single point with band energies, 6 runs (24 atoms, 144 k-points, spin-polarised): from 41 s (bands at 298 k-points) to 2.5 min (bands at 320 k-points) on 16 vCPUs, summing to 9.2 min.", "BoltzTraP2, band interpolation and Boltzmann transport (24 atoms, 8 bands, 612 irreducible k-points): 9 s on 4 vCPUs (AMD EPYC).", "Together these used 2.5 vCPU-hours."]}}